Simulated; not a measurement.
{"formula": "HfNbFe2", "space_group": "Fm-3m", "property": "magnetic ground state among collinear orders", "method": {"name": "r²SCAN", "program": "dft", "known_error": "On metals of V to Ni other than oxides and halides in our tests, it told rightly whether a magnet has a net moment or is an antiferromagnet in 82 of 96, made strong magnets' net moments 14% too large on average, and gave moments to 13 of 22 that have no magnetic order. Its competing phases and elements may have used any of our builds. Put on one zero, their energies agreed within 0.13 meV per atom in nine of ten, but about one magnetic run in fifty ended in another state."}, "notes": ["The moments are spins alone, and a site's is that within a sphere whose radius is about 0.4 of its atom's shortest bond.", "The values with spin–orbit coupling rest on a further run, with no atom moved and the spins started along c. All the others leave it out.", "r²SCAN puts the magnetic metals Cr, Fe and Co too low in energy beside many of their compounds, so one that has been made can seem unstable, most of all where that element is among its competing phases.", "Plain r²SCAN's moments in the antiferromagnetic metals that we tested were about right where the measured ones are large, but 1 to 2 μB too high where those are about 2 μB or less. Plain r²SCAN also gives moments, small or large, to many metals that have no magnetic order."], "caution": "Some of these results are doubtful; see the notes after them.", "values": {"magnetic_order": "antiferromagnetic", "kind_of_order_is_decided_in_this_method": true, "net_moment_μB_per_formula_unit": 0.0, "site_moments_μB": {"Fe": [1.59, -1.59]}, "with_spin_orbit": {"sizes_of_spin_moments_μB": {"Fe": 1.59}}, "without_it_on_the_same_k_points": {"sizes_of_spin_moments_μB": {"Fe": 1.6}}, "list_of_orders": [{"order": "the ground state's order (spins opposed in 1/3 of the Fe–Fe pairs at 3.11 Å)", "energy_meV_per_magnetic_atom": -18.9}, {"order": "Fe opposed to Nb (spins opposed in all of the Fe–Nb pairs at 2.69 Å and none of the Fe–Fe pairs at 3.11 Å) (0.5 μB on Nb)", "energy_meV_per_magnetic_atom": 0}, {"order": "spins opposed in 2/3 of the Fe–Fe pairs at 3.11 Å", "energy_meV_per_magnetic_atom": 69}]}, "structure": {"cell": {"a": 6.218}, "sites": [["Hf", "4a", 0, 0, 0], ["Nb", "4b", 0.5, 0.5, 0.5], ["Fe", "8c", 0.25, 0.25, 0.25]], "relaxed_in": "r²SCAN", "starting_structure": "a calculated one from the Alexandria database"}, "ground_state": {"method": "r²SCAN", "program": "dft", "energy_above_hull_meV_per_atom": 161}, "notes_on_the_results": {"notes": ["By their coarse meshes of k-points, the list's energies can be several meV off.", "Spins are opposed in 1/3 of the Fe–Fe pairs at 3.11 Å and in 2/3 at 4.40 Å. The spins form alternating (100) layers, 3.1 Å apart.", "This is the lowest state found from 15 collinear starts. The list's distances and energies, per Fe, are from rougher runs with fewer k-points, on the structure relaxed from parallel spins. With the two compared states relaxed and with the full k-points, this state lies 24 meV per Fe below the state that parallel spins led to. Some spins of a parallel start turned over by themselves, so there is no relaxed parallel state to compare with. The list leaves out further states, from +94 up.", "In its magnetic order, a distortion strains the crystal by up to 1.5%, which is averaged out in the structure that is given."]}}